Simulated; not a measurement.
{"kind": "a ferroelectric domain wall's energy and its barrier to moving", "material": "HfO₂", "phase": "the polar orthorhombic phase (Pca2₁), with its long axis a, its polar and spacer layers of oxygen stacked along b, and its polar axis c. Its non-polar parent is taken as the cubic fluorite", "condition": "a bulk crystal strained across its polar axis, by +2% in both directions, with c relaxed, as in a film", "wall": "180° wall on (010), with the tetragonal pattern reversed and the polar layers shifted by half a cell", "domains": "B is A under the operation (−a,−b,−c) about a cation's site of the cubic fluorite. The tetragonal pattern is the oxygen columns' alternating shift along a.", "route": "As the wall moves, each oxygen stays within its own tetrahedron of cations.", "method": "Plane-wave PAW DFT at 0 K, with no applied field and no zero-point energy, in our DFT code, whose builds are named with the runs below. The main method is r²SCAN+rVV10, on whose forces the structures were relaxed. The periodic cell has 132 sites and two walls, and is 56 Å long. Its first two vectors are the single domain's, and its third was free, under that domain's own stress, so that the energies are enthalpies. The two domains were joined at a plane and relaxed. After a first, narrower search, the learned potential PET-MAD relaxed 180 shaken or shifted copies of one wall, in 2 rounds that each began from the lowest form so far. DFT relaxed 3 forms, that of the first search included, each with the second wall made an image of the first, and the wall's energy is half of the cell's excess. A form was barred if it changed the middle of a domain, moved the wall, left over 11.5 Å with no polar row, had a monoclinic layer or reversed the polarisation more than once. The step is a climbing elastic band of 18 images, on which one wall moves by 5.12 Å to its next like place, everywhere at once. PET-MAD relaxed 12 starting paths, and DFT 2 of them, with steps that the potential proposed. For those starts and steps, a rough term for long-range electric fields was added to the potential. r²SCAN and PBEsol each relaxed the main method's form again, on its own relaxed crystal's lattice, and its band too if that form lasted. The values in LDA and HSE06 are single points on the main method's structures, stretched to each one's own lattice, which tend to agree better than separate relaxations would. Our DFT code's energies are on a 4×4×1 k-mesh through Γ, where the relaxations had it shifted, at a cutoff of 540 eV (510 in HSE06). Its search for lower electronic states was on for each of those points, which were closed shells, without spin. A real wall moves far more easily, by small nuclei and with the help of heat.", "numerical_checks": "In a few early wurtzites and PbTiO₃, VASP's wall energies and barriers on the same structures lay within 3% of these. In 19 walls a search three times as wide changed no energy by over 0.1%, and lowered no barrier by over 3.4 mJ/m² (7%). In short cells of 17 wurtzites and PbTiO₃ the RPA's wall energies lay 3 to 14% over r²SCAN's, and its barriers within 9%. In AgI, CuI and CuBr its energies were 25 to 290% higher, and its barriers up to 41%. In nine fluorites its energies lay within 3%, but for the Pbca wall's, which were about 10 mJ/m² (35 to 71%) lower, and its barriers were up to 54% higher. In longer cells GaN's values moved by under 1%, and the energy and barrier of PbTiO₃'s 90° wall by 1.5 and 11%.", "series": ["The 180° wall on (010), with the tetragonal pattern reversed and the polar layers shifted by half a cell, moving so that each oxygen stays within its own tetrahedron of cations, in bulk HfO₂ that is strained across its polar axis, changing the biaxial strain"], "lab_check": "No measured wall energy, barrier or binding energy was found for HfO₂ or ZrO₂, so these values are unchecked. Of the first twelve 180° walls calculated in Hf₀.₅Zr₀.₅O₂, the main method's lowest is the one that is locally Pbca, which is the one that has been imaged (PMC8814215). That is a weak test, since earlier calculations agree. A preprint's line scans find more La at two of HfO₂'s walls than in the domains (arXiv:2603.15041), and our mark, set beforehand, was that La paired with a vacancy binds by over 0.05 eV at more than half of the walls. It does so at four of the six that were calculated, one of them by only 0.07 eV, and the other two give no binding, since the vacancy hops. That too is weak, as it tests only a sign, and our rule for telling a hop was settled after those runs.", "doubts": ["A step of this wall has several routes, often within about a tenth of each other, which the methods rank differently. All follow the main method's here, so another's own barrier can be lower, the LDA's perhaps by a third."], "barrier_to_one_step_mJ_per_m2": {"r²SCAN+rVV10": 282.3, "r²SCAN": 248.2, "PBEsol": 253.5, "LDA": 310.1, "HSE06": 230.6}, "frame": "The wall lies in the xy plane, with the domain A above it and B below, and a step moves it upwards, so that B grows. From the non-polar parent, A's cations are shifted against its anions towards +x, and B's towards −x, and at a 90° wall both towards +z as well. A row is a line of atoms along x.", "in_r²SCAN+rVV10": {"single_domain": {"lattice_Å": {"a": 5.336, "b": 5.118, "c": 4.986}, "tensile_stress_GPa": {"a": 8.5, "b": 9.2, "c": 0.0}, "change_of_polarisation_as_the_wall_passes_by_Berry_phases_µC_per_cm2": 93.4}, "expansion_across_the_wall_pm": 4, "offset_of_A's_cation_lattice_from_B's_along_x_and_y_pm": [-19, 0], "form": "The wall has split in two. The polarisation reverses across one spacer layer, as in the antipolar phase (Pbca), and the extra layer lies within one domain, between polar layers of the same sign.", "rows_across_the_wall": {"columns": "element, height above the wall (Å), shift along x (Å) from the middle of its four cations in the cubic parent", "rows": ["O -8.8 0.543", "O -8.8 0.545", "O -6.3 -0.007", "O -6.3 -0.006", "O -3.7 0.577", "O -3.7 0.588", "O -1.2 0.014", "O -1.2 -0.017", "O 1.4 -0.561", "O 1.4 -0.528", "O 4.0 0.002", "O 4.0 -0.026", "O 6.5 -0.212", "O 6.5 -0.043"]}, "bonds_and_charges": {"about": "An ion's neighbours are the counter-ions within 1.27 times the mean of its three shortest bonds.", "in_a_domain": {"Hf": {"ions_by_number_of_neighbours": {"7": 4}, "shortest_mean_longest_bond_Å": [2.046, 2.163, 2.301], "least_and_most_Bader_charge": [2.74, 2.74]}, "O": {"least_and_most_Bader_charge": [-1.37, -1.36]}}, "within_2.9_Å_of_the_wall": {"Hf": {"ions_by_number_of_neighbours": {"7": 6}, "shortest_mean_longest_bond_Å": [2.037, 2.165, 2.399], "least_and_most_Bader_charge": [2.74, 2.74]}, "O": {"least_and_most_Bader_charge": [-1.38, -1.36]}}, "the_same_at_the_top_of_the_step": {"Hf": {"ions_by_number_of_neighbours": {"6": 3, "7": 3}, "shortest_mean_longest_bond_Å": [2.023, 2.149, 2.485], "least_and_most_Bader_charge": [2.72, 2.74]}, "O": {"least_and_most_Bader_charge": [-1.38, -1.34]}}}, "step": {"wall's_area_in_the_cell_Å2": 26.6, "images'_energies_meV": [0, 58, 172, 271, 236, 291, 467, 465, 405, 329, 364, 326, 407, 469, 373, 208, 178, 139, 40, -1], "share_of_the_step's_dipole_by_formal_charges": [0.0, -0.02, -0.1, -0.11, 0.01, 0.11, 0.07, 0.08, 0.21, 0.34, 0.52, 0.69, 0.83, 0.96, 0.94, 0.9, 0.89, 0.91, 0.99, 1.0], "furthest_move": "O, by 1.72 Å", "order": "The cell's 2 moving rows go together."}}, "in_r²SCAN": {"lattice_Å": {"a": 5.351, "b": 5.131, "c": 5.005}, "tensile_stress_GPa": {"a": 7.7, "b": 9.0, "c": 0.0}, "change_of_polarisation_as_the_wall_passes_by_Berry_phases_µC_per_cm2": 87.5}, "in_PBEsol": {"lattice_Å": {"a": 5.333, "b": 5.118, "c": 4.983}, "tensile_stress_GPa": {"a": 8.1, "b": 8.8, "c": 0.0}, "change_of_polarisation_as_the_wall_passes_by_Berry_phases_µC_per_cm2": 94.2}, "band_edges": {"about": "On the k-mesh, with the potentials lined up in the middles of the domains.", "r²SCAN+rVV10": {"gap_of_a_single_domain_eV": 4.978, "gap_of_the_cell_with_walls_eV": 4.513, "shifts_of_its_valence_and_conduction_edges_eV": [0.24, -0.23]}, "HSE06": {"gap_of_a_single_domain_eV": 6.105, "gap_of_the_cell_with_walls_eV": 5.63, "shifts_of_its_valence_and_conduction_edges_eV": [0.24, -0.23]}}, "structure_in_r²SCAN+rVV10": {"about": "The atoms within 5.5 Å of the plane where the domains were joined, in Å.", "cell": [[4.986, 0.0, 0.0], [0.0, 5.336, 0.0], [0.0, 0.003, 56.382]], "atoms": ["Hf 0.105 -0.177 -5.220", "Hf 2.598 2.843 -5.220", "O 1.913 1.972 -3.487", "O 4.406 0.694 -3.487", "O 1.924 4.640 -4.233", "O 4.417 3.362 -4.233", "Hf 0.073 2.485 -2.496", "Hf 2.566 0.181 -2.496", "O 1.319 1.282 -1.107", "O 3.812 1.385 -1.107", "O 1.288 4.062 -1.517", "O 3.781 3.940 -1.517", "Hf 0.044 -0.175 -0.128", "Hf 2.537 2.842 -0.128", "O 0.694 0.711 1.587", "O 3.187 1.956 1.587", "O 0.726 3.388 0.889", "O 3.219 4.614 0.889", "Hf -0.027 2.520 2.586", "Hf 2.466 0.147 2.585", "O 1.264 1.568 3.927", "O 3.757 1.098 3.928", "O 1.236 4.222 3.705", "O 3.729 3.779 3.707", "Hf 0.058 -0.057 5.074", "Hf 2.551 2.722 5.076"]}, "run_times": ["r²SCAN+rVV10 relaxation of the unit cell in our DFT code, with starts or steps proposed by the learned potential PET-MAD, and its Berry phases, 2 runs (12 atoms): 73 to 108 s each on 8 vCPUs (AMD EPYC).", "r²SCAN+rVV10 relaxations and elastic bands of a clean wall in our DFT code, with starts or steps proposed by the learned potential PET-MAD and a rough term for long-range fields (132 atoms): 17,375 s on 16 vCPUs (AMD EPYC).", "search for a wall's forms by the learned potential PET-MAD, with a rough term for long-range fields, 2 runs (132 atoms): 462 to 1,217 s each on 16 vCPUs (AMD EPYC, Intel Xeon).", "r²SCAN+rVV10 relaxation of a clean wall in our DFT code, with starts or steps proposed by the learned potential PET-MAD, 4 runs (132 atoms): 419 to 603 s each on 16 vCPUs (AMD EPYC, Intel Xeon).", "search for a wall's paths by the learned potential PET-MAD, with a rough term for long-range fields (132 atoms): 1,534 s on 16 vCPUs (Intel Xeon).", "r²SCAN+rVV10 elastic band of a clean wall in our DFT code, with starts or steps proposed by the learned potential PET-MAD and a rough term for long-range fields, 4 runs (132 atoms): 3,517 to 13,640 s each on 16 vCPUs (AMD EPYC, AMD EPYC 9755, Intel Xeon 6975P-C).", "r²SCAN+rVV10 single points in our DFT code, with a search for lower electronic states (132 atoms): 2,034 s on 16 vCPUs (AMD EPYC 9755).", "LDA relaxation of the unit cell in our DFT code, with starts or steps proposed by the learned potential PET-MAD, and its Berry phases, 2 runs (12 atoms): 55 to 107 s each on 8 vCPUs (AMD EPYC).", "LDA single points in our DFT code, with a search for lower electronic states (132 atoms): 566 s on 16 vCPUs (AMD EPYC 9755).", "HSE06 relaxation of the unit cell in our DFT code, with starts or steps proposed by the learned potential PET-MAD, 2 runs (12 atoms): 63 to 89 s each on 8 vCPUs (AMD EPYC).", "HSE06 single points in our DFT code, with a search for lower electronic states (132 atoms): 178 s on one H100.", "r²SCAN relaxation of the unit cell in our DFT code, with starts or steps proposed by the learned potential PET-MAD, and its Berry phases, 2 runs (12 atoms): 61 to 75 s each on 8 vCPUs (AMD EPYC).", "r²SCAN relaxations and elastic bands of a clean wall in our DFT code, with starts or steps proposed by the learned potential PET-MAD and a rough term for long-range fields (132 atoms): 17,488 s on 16 vCPUs (AMD EPYC).", "r²SCAN relaxation of a clean wall in our DFT code, with starts or steps proposed by the learned potential PET-MAD, 2 runs (132 atoms): 336 to 659 s each on 16 vCPUs (AMD EPYC 9755).", "r²SCAN elastic band of a clean wall in our DFT code, with starts or steps proposed by the learned potential PET-MAD and a rough term for long-range fields, 3 runs (132 atoms): 4,009 to 9,453 s each on 16 vCPUs (AMD EPYC 9755, Intel Xeon).", "r²SCAN single points in our DFT code, with a search for lower electronic states (132 atoms): 1,545 s on 16 vCPUs (Intel Xeon).", "PBEsol relaxation of the unit cell in our DFT code, with starts or steps proposed by the learned potential PET-MAD, and its Berry phases, 2 runs (12 atoms): 63 to 92 s each on 8 vCPUs (AMD EPYC).", "PBEsol relaxations and elastic bands of a clean wall in our DFT code, with starts or steps proposed by the learned potential PET-MAD and a rough term for long-range fields (132 atoms): 12,257 s on 16 vCPUs (AMD EPYC).", "PBEsol relaxation of a clean wall in our DFT code, with starts or steps proposed by the learned potential PET-MAD, 2 runs (132 atoms): 356 to 453 s each on 16 vCPUs (AMD EPYC 9755).", "PBEsol elastic band of a clean wall in our DFT code, with starts or steps proposed by the learned potential PET-MAD and a rough term for long-range fields, 4 runs (132 atoms): 2,092 to 6,597 s each on 16 vCPUs (AMD EPYC, AMD EPYC 9755).", "PBEsol single points in our DFT code, with a search for lower electronic states (132 atoms): 454 s on 16 vCPUs (AMD EPYC 9755)."]}